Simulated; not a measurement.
{"formula": "Y4MnOSe6", "space_group": "P6_3mc", "property": "refractive index and optical absorption", "method": {"name": "r²SCAN by independent particles, moved to HSE06's gap, without excitons, local fields, phonons or spin–orbit coupling", "program": "dft", "known_error": "We have no test on magnets, and in our tests on 54 other crystals with direct gaps over 1.2 eV, it missed the refractive index measured below the gap by 3% on average."}, "notes": ["In a magnet one shift for all transitions is crude, and those within an ion's own shell, which colour many such crystals, are missing. Its magnetic order, with its orbitals, has less symmetry than the given structure, and so adds to any difference between polarisations. Domains, or warmth, would average that part out.", "The onsets share the error of HSE06's gap. In our tests on eight chalcogenides of divalent manganese, HSE06 missed the measured gap by 0.3 eV on average, and was about 1 eV too narrow in the one oxide.", "The remaining notes are on the crystal's structure and ground state.", "r²SCAN can choose the wrong magnetic order, or give one to a crystal that really has none."], "caution": "Some of these results are doubtful; see the notes after them.", "values": {"refractive_index_at_long_wavelengths": 2.7, "electronic_permittivity": 7.29, "refractive_index_at_589_nm": 2.9, "refractive_index_at_589_nm_by_polarisation": {"across c": 2.88, "along c": 2.95}, "birefringence_at_long_wavelengths": 0.055, "birefringence_at_589_nm": 0.073, "abbe_number": 9.9, "onset_of_direct_absorption_at_1_per_μm_eV": 2.91, "onset_above_band_gap_eV": 0.14, "onset_of_direct_absorption_at_10_per_μm_eV": 3.11, "direct_absorption_at_589_nm_per_μm": 0, "efficiency_of_an_ideal_solar_cell_0.5_μm_thick_by_direct_absorption_percent": 5.6}, "structure": {"cell": {"a": 9.405, "c": 6.833}, "sites": [["Y", "2b", "1/3", "2/3", 0], ["Y", "6c", 0.2026, 0.7974, 0.4498], ["Mn", "2a", 0, 0, 0.2888], ["O", "2b", "1/3", "2/3", 0.3309], ["Se", "6c", 0.1291, 0.8709, 0.0579], ["Se", "6c", 0.4664, 0.5336, 0.7351]], "relaxed_in": "r²SCAN", "starting_structure": "a guess, made by putting other elements into another crystal's structure, and relaxing or resizing it with learned potentials"}, "ground_state": {"method": "r²SCAN", "program": "dft", "energy_above_hull_meV_per_atom": 62, "magnetic_order": "antiferromagnetic"}, "notes_on_the_results": {"notes": ["Every transition is moved up by 0.84 eV, which makes the least direct gap 2.84 eV, as in HSE06. The band gap in HSE06 is 2.77 eV, and without phonons nothing is absorbed between the two.", "The transition across r²SCAN's least direct gap is weak: its Kane energy 2|p|²/m is 0.02 eV, as a mean over polarisations (0.01 across c and 0.03 along c). Several states lie at each end, and the Kane energy is summed over those at one end. The first transition at that point whose mean Kane energy is 1 eV or more lies 0.83 eV higher.", "The polarisations' onsets lie close together: their spread, from where one reaches 1 per μm to where all do, is 0.02 eV.", "Up to 10 eV, the mean ε₂, smoothed by 0.1 eV, has a peak of 13 at 5.5 eV.", "Sunlight (AM1.5G) offers 3.4 mA/cm² above the band gap of 2.77 eV, of which a film 500 nm thick on a mirror, with no reflection at its front, absorbs 2.5 by direct transitions. With only the radiative loss of a perfect absorber with that gap, a film's efficiency would be 5.6%.", "The order of its spins splits polarisations that the given structure makes alike, so the spread of the onsets is unsure, and the birefringence may owe something to that order.", "The remaining notes are on the crystal's structure and ground state.", "Without a U, the gap in r²SCAN of a compound with moments on an open d shell can be several times too narrow."]}, "run_times": {"this_property": ["HSE06 single point with band energies (48 atoms, 4 k-points, bands at 2 k-points, spin-polarised): 2.5 min on 32 vCPUs (AMD EPYC).", "r²SCAN single point with independent-particle optics (48 atoms, 40 k-points, 20-point k-mesh for the optics, 618 bands, k·p interpolation between the k-points, spin-polarised): 6.6 min on 16 vCPUs (AMD EPYC).", "r²SCAN single point with independent-particle optics (48 atoms, 40 k-points, 1 k-point for the optics, 178 empty bands, spin-polarised): 4.2 min on 16 vCPUs (AMD EPYC).", "Together these used 4.2 vCPU-hours."]}}